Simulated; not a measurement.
{"formula": "Cu3P", "space_group": "P-3m1", "property": "Bader charges", "method": {"name": "r²SCAN, with Bader's analysis of the density", "program": "our DFT code", "known_error": "In our tests on over 100 crystals, our DFT code's and VASP's mean charges of an element differed by 0.01 e in the median, and by about 0.3 e at most, in perchlorates, where our DFT code's match a calculation with all the electrons."}, "notes": ["Sites are numbered by element in the order of the structure's list, and are given only where an element's atoms differ by 0.05 e or more.", "A Bader charge is not an oxidation state: in a salt it's usually smaller, and in an alloy it also counts how the atoms share the space.", "Our own script averages the atoms' charges, and gives any maximum of the density on a bond between two like atoms of a non-metal or metalloid to those atoms.", "Electrons between the atoms, as in an electride, count as an atom's unless the density has a maximum there.", "The remaining notes are on the crystal's structure and ground state.", "A real form can lie above another if it is made at high pressure or temperature. DFT can also misrank two forms, as r²SCAN puts rutile above anatase, and hcp Co above bcc."], "caution": "The crystal's structure or ground state is in some doubt; see the notes after the results.", "structure": {"cell": {"a": 4.023, "c": 7.107}, "sites": [["Cu", "2c", 0, 0, 0.2092], ["Cu", "2d", "1/3", "2/3", 0.0575], ["Cu", "2d", "1/3", "2/3", 0.4082], ["P", "2d", "1/3", "2/3", 0.7336]], "relaxed_in": "r²SCAN", "starting_structure": "a calculated one from the Materials Project"}, "values": {"mean_charges_e": {"Cu": 0.24, "P": -0.72}, "charges_of_unlike_sites_e": {"Cu1": 0.21, "Cu2": 0.2, "Cu3": 0.3}, "mean_basin_volumes_Å3": {"Cu": 11.4, "P": 15.5}}, "ground_state": {"method": "r²SCAN", "program": "our DFT code", "energy_above_hull_meV_per_atom": 83, "magnetic_order": "none"}, "notes_on_the_results": {"notes": ["The remaining notes are on the crystal's structure and ground state.", "Another structure of this formula, one built by analogy with a form of Cu₃As, in space group I-43d, lies 72 meV per atom below the crystal."]}, "run_times": {"this_property": ["Our DFT code, r²SCAN single point with Bader charges (8 atoms, 1,029 k-points): 25 s on 4 vCPUs (AMD EPYC)."]}}